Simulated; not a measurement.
{"formula": "Na3Pa3UN8", "space_group": "R-3m", "property": "electric field gradients and quadrupole couplings", "method": {"name": "r²SCAN", "program": "dft", "known_error": "In our tests on 74 crystals, 83 quadrupole couplings of various elements lay typically 10% from the measured ones, and within 25% four times in five, though small ones can be far off."}, "notes": ["The gradients are for atoms at rest. Vzz is the tensor's principal value of largest size. A coupling is the size of eQVzz/h, for the isotope's tabulated quadrupole moment Q (Stone, IAEA, INDC(NDS)-0833, 2021). A site's number counts its element's sites in the structure's order. The gradients are calculated with harder PAW data than usual, which can change the gradients at elements other than Pa by about a tenth.", "Spin–orbit coupling is left out, which can move the gradients at and beside Pa and U. In our tests it moved some heavy elements' by next to nothing, and Bi's in Bi₂Se₃ by over half.", "The remaining notes are on the crystal's structure and ground state.", "Few compounds of Pa have been made, so a missing competing phase is likelier than usual.", "One of its competing phases is an azide, and r²SCAN makes azides too stable beside N₂. So an azide can seem stable though the real one would release energy by giving off N₂.", "In our tests against measurement, r²SCAN bound U₂N₃ too strongly, by 0.12 to 0.15 eV per atom, though it had UN's formation energy right.", "The gap in r²SCAN is typically 20 to 30% too narrow, by our tests.", "With spin–orbit coupling a gap in r²SCAN is usually too narrow, so it needn't be nearer the real one than the gap without."], "values": {"sites": {"Na": {"Vzz_1e21_V_per_m2": -0.66, "asymmetry": 0.25, "isotope": "23Na", "quadrupole_coupling_size_MHz": 1.67, "highest_NQR_line_MHz": 0.844}, "Pa": {"Vzz_1e21_V_per_m2": 86.4, "asymmetry": 0.14, "Vzz_axis": "along c"}, "U": {"Vzz_1e21_V_per_m2": 93.3, "asymmetry": 0.0}, "N1": {"Vzz_1e21_V_per_m2": 2.19, "asymmetry": 0.0, "isotope": "14N", "quadrupole_coupling_size_MHz": 1.08, "highest_NQR_line_MHz": 0.813}, "N2": {"Vzz_1e21_V_per_m2": 1.86, "asymmetry": 0.11, "isotope": "14N", "quadrupole_coupling_size_MHz": 0.921, "highest_NQR_line_MHz": 0.715}}}, "structure": {"cell": {"a": 7.101, "c": 16.847}, "sites": [["Na", "9d", 0.5, 0, 0.5], ["Pa", "9e", 0.5, 0, 0], ["U", "3a", 0, 0, 0], ["N", "6c", 0, 0, 0.2718], ["N", "18h", 0.1598, 0.8402, 0.0577]], "relaxed_in": "r²SCAN", "starting_structure": "a calculated one from the Alexandria database"}, "ground_state": {"method": "r²SCAN", "program": "dft", "energy_above_hull_meV_per_atom": 60, "magnetic_order": "none"}, "notes_on_the_results": {"notes": ["Among the atoms of Pa, Vzz lies along 3 different directions."]}, "run_times": {"this_property": ["r²SCAN single point with electric field gradients (15 atoms, 196 k-points, 800 eV cutoff): 2.5 min on 4 vCPUs (Intel Xeon)."]}}